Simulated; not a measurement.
{"formula": "InP", "space_group": "F-43m", "property": "a dopant's or impurity's charge states, levels and formation energy", "of": {"defect": "Mg on In's site"}, "series": ["Guests on In's site in InP (F-43m)", "Mg on In's site in different crystals"], "results": {"r²SCAN+rVV10": {"method": {"name": "r²SCAN+rVV10 supercell at one k-point, searched from several starting structures in PBEsol, corrected for its size, and set against HSE06's band edges, with the energies of the states that are stable or nearly so from a larger supercell of 128 atoms at four k-points", "program": "VASP 6.6.1 for the supercells and the alignment of the band edges, and our DFT code for the host's permittivities, gap in HSE06 and competing phases, with our own scripts for the search, the relaxations and the size correction", "known_error": "As it's run here, 23 levels of single acceptors were 0.20 eV from measured ones on average, or 48% of their mean depth, and mostly too deep. It gave no value for 1 more, which may be the harder ones. The tests of the method as it's run here weren't blind: the calculation, and our rules for which values count, were refined after results on those cases had been seen, though nothing was fitted to them. With earlier builds and no larger supercell, a blind test missed our pass mark on 15 acceptors, whose depths were 0.20 eV from measured ones on average (75% of the mean depth), and mostly too large. Formation energies were checked only for 8 interstitial 3d metals in Si, and were 0.43 eV (16%) from measured ones on average, and mostly too low.", "formation_energies": "They are VASP's, all raised by 0.02 eV, which is our DFT code's difference from it on single points at a charge of −1, each with its own elements. That is because VASP's PAW files here are lighter."}, "values": {"host_band_gap_in_HSE06_eV": 1.42, "stable_charges": [0, -1], "transition_levels": [{"charges": "0/-1", "rests_on": "a hydrogen-like model with r²SCAN's band mass", "above_valence_band_eV": 0.04, "below_conduction_band_eV": 1.37, "kind": "shallow acceptor"}], "formation_energy_with_fermi_level_at_valence_band_top_eV": {"0": 1.2, "-1": 1.25}, "formation_energy_with_fermi_level_in_mid_gap_eV": 0.54, "growth_for_these_energies": {"favours_the_defect": "most", "chemical_potentials_from_elements_at_0_K_eV": {"Mg": -1.23, "In": -0.52}, "in_equilibrium_with": ["solid MgP₄ from the Materials Project", "solid Mg₃P₂ from the Materials Project"]}}, "bader_charges": {"method": "Bader's partition of r²SCAN+rVV10's density in our DFT code, on VASP's structures and spins, in units of e. They are usually much smaller than formal charges.", "by_the_cell's_charge": {"−1": {"guest": 1.62, "atom_that_it_replaces": 0.97, "nearest_neighbours": [{"element": "P", "count": 4, "mean_charge": -1.2, "in_the_perfect_crystal": -0.97}]}}}, "second_code": {"method": "Our DFT code repeated the stable states in r²SCAN+rVV10 as single points on VASP's structures and spins, with its own PAW files and its own energies of the elements. It then searched each for a lower electronic state, with the spin free and the atoms held. The structures, the band edges, any change in a larger supercell and any hydrogen-like estimate are taken from the first calculation, so those aren't checked.", "formation_energy_from_the_elements_in_mid_gap": {"VASP_eV": -0.19, "dft_eV": -0.17, "difference_as_percent": 9.0}, "search_by_charge": {"−1": "It found no state more than 0.05 eV lower."}}}, "HSE06": {"method": {"name": "HSE06 supercell at one k-point, with the atoms relaxed from where r²SCAN+rVV10 left them after a search in PBEsol, and corrected for its size, with r²SCAN+rVV10's changes of energy in a larger supercell of 128 atoms at four k-points", "program": "Our DFT code, after the semilocal runs in VASP 6.6.1, with our own scripts for the search, the relaxations and the size correction", "known_error": "As it's run here, 22 levels of single acceptors were 0.12 eV from measured ones on average, or 29% of their mean depth. It gave no value for 2 more, which may be the harder ones. The tests of the method as it's run here weren't blind: the calculation, and our rules for which values count, were refined after results on those cases had been seen, though nothing was fitted to them."}, "values": {"host_band_gap_eV": 1.42, "stable_charges": [0, -1], "transition_levels": [{"charges": "0/-1", "rests_on": "a hydrogen-like model with r²SCAN's band mass", "above_valence_band_eV": 0.04, "below_conduction_band_eV": 1.37, "kind": "shallow acceptor"}]}}, "DD-RSH-CAM": {"method": {"name": "DD-RSH-CAM supercell at one k-point, with the atoms relaxed from where r²SCAN+rVV10 left them after a search in PBEsol, and corrected for its size, with r²SCAN+rVV10's changes of energy in a larger supercell of 128 atoms at four k-points", "program": "Our DFT code, after the semilocal runs in VASP 6.6.1, with our own scripts for the search, the relaxations and the size correction", "known_error": "As it's run here, 20 levels of single acceptors were 0.53 eV from measured ones on average, or 122% of their mean depth, and mostly too deep. We count that as a miss. It gave no value for 4 more, which may be the harder ones. The tests of the method as it's run here weren't blind: the calculation, and our rules for which values count, were refined after results on those cases had been seen, though nothing was fitted to them."}, "values": {"host_band_gap_eV": 1.45, "stable_charges": [0, -1], "transition_levels": [{"charges": "0/-1", "rests_on": "a hydrogen-like model with r²SCAN's band mass", "above_valence_band_eV": 0.04, "below_conduction_band_eV": 1.41, "kind": "shallow acceptor"}]}}}, "agreement": "The functionals r²SCAN+rVV10, HSE06 and DD-RSH-CAM agree that this defect can turn negative (an acceptor level), and that it is stable at a charge of 0 and −1. A level counts here however deep it is, and needn't dope the crystal. The one level that can be compared is (0/−1): r²SCAN+rVV10, HSE06 and DD-RSH-CAM make it shallow by the same hydrogen-like model, and differ by under 1% of the gap. These results aren't independent: the hybrids start from r²SCAN+rVV10's structures and spins, or from each other's, and try no other charge, and r²SCAN+rVV10 takes HSE06's band edges.", "formation_energy_from_the_elements_in_mid_gap": {"about": "The guest comes from its element at 0 K, and any atom that it replaces returns to its own, so no compound limits their chemical potentials. The Fermi level is in the middle of HSE06's gap, and each method has its own lowest charge there. The elements have r²SCAN's structures and magnetic orders in each method, but for weak moments and moves worth under 0.05 eV, and any change that r²SCAN found in a larger supercell is added in each. Unless it's noted otherwise, the r²SCAN and rev-vdW-DF2 values are VASP's, shifted by our DFT code's difference from it on single points in r²SCAN. The HSE06 value comes from the same code and supercells as its levels, with no dispersion forces. The rev-vdW-DF2 value comes from single points in VASP on r²SCAN's structures and spins, at each charge within 0.5 eV of the lowest in r²SCAN. HSE06's and rev-vdW-DF2's formation energies haven't been checked against measurements.", "r²SCAN+rVV10": {"program": "VASP, shifted towards our DFT code", "charge": -1, "energy_eV": -0.17}, "HSE06": {"program": "our DFT code", "charge": -1, "energy_eV": -0.13, "by_charge_with_fermi_level_at_valence_band_top_eV": {"−1": 0.58}}, "rev-vdW-DF2": {"program": "VASP, shifted towards our DFT code", "charge": -1, "energy_eV": -0.42}, "agreement": {"on_the_sign": "they agree", "spread_eV": 0.29, "spread_as_percent_of_the_mean_size": 121}}, "explaining_quantities": {"about": "These are for the first supercell, and the charges that came out stable, except those whose energy is only an estimate. Each functional relaxes from the last one's structure, and stops once it's predicted to gain under 8 meV more (16 in r²SCAN, after its first step), so distances may be a few hundredths of an Å off its own minimum, or still the last one's. One k-point can split bonds that should be equal, by as much as 6% for a soft centre in a narrow gap, and so a splitting of that size doesn't show a real distortion. A guest's move off its site may be false too. Orbitals are Kohn–Sham ones at the supercell's one k-point, which misses the band edges, and count from that functional's own valence-band top with no correction for the cell's charge, so they aren't transition levels. The nearest atoms needn't all be bonded.", "host_band_edges_on_r²SCAN+rVV10's_structure_with_the_mean_potentials_aligned": {"r²SCAN+rVV10": {"valence_band_top_eV": 0.0, "conduction_band_bottom_eV": 1.06}, "HSE06": {"valence_band_top_eV": -0.24, "conduction_band_bottom_eV": 1.18}}, "host_static_permittivity_in_r²SCAN_principal_values": [12.5, 12.5, 12.5], "r²SCAN+rVV10": {"moments_and_shares": "within VASP's atomic spheres", "nearest_atoms_of_the_replaced_atom_Å": {"P": [2.54, 2.55, 2.55, 2.55]}, "by_charge": {"-1": {"no_atom_moved_in_this_functional": true, "nearest_atoms_Å": {"P": [2.49, 2.49, 2.49, 2.49]}, "guest_off_its_site_Å": 0.06, "largest_move_of_a_host_atom_Å": 0.1, "the_cell's_moment_μB": 0, "highest_filled_orbital": {"eV": -0.04, "percent_on_the_guest": 0}, "lowest_empty_orbital": {"eV": 2.18, "percent_on_the_guest": 0}}}}, "HSE06": {"moments_and_shares": "Hirshfeld's and Voronoi's, in our DFT code", "nearest_atoms_of_the_replaced_atom_Å": {"P": [2.54, 2.55, 2.55, 2.55]}, "by_charge": {"-1": {"nearest_atoms_Å": {"P": [2.51, 2.51, 2.51, 2.51]}, "guest_off_its_site_Å": 0.05, "largest_move_of_a_host_atom_Å": 0.06, "the_cell's_moment_μB": 0, "highest_filled_orbital": {"eV": -0.09, "percent_on_the_guest": 1}, "lowest_empty_orbital": {"eV": 2.62, "percent_on_the_guest": 0}}}}, "DD-RSH-CAM": {"moments_and_shares": "Hirshfeld's and Voronoi's, in our DFT code", "nearest_atoms_of_the_replaced_atom_Å": {"P": [2.54, 2.55, 2.55, 2.55]}, "by_charge": {"-1": {"nearest_atoms_Å": {"P": [2.5, 2.5, 2.5, 2.5]}, "guest_off_its_site_Å": 0.05, "largest_move_of_a_host_atom_Å": 0.07, "the_cell's_moment_μB": 0, "highest_filled_orbital": {"eV": -0.09, "percent_on_the_guest": 1}, "lowest_empty_orbital": {"eV": 2.71, "percent_on_the_guest": 0}}}}}, "structure": {"host": {"relaxed_in": "r²SCAN+rVV10", "relaxed_by": "our DFT code", "cell": {"a": 5.886}, "sites": [["In", "4a", 0, 0, 0], ["P", "4c", 0.25, 0.25, 0.25]], "starting_structure": "a measured one from the Crystallography Open Database"}, "defect_in_r²SCAN+rVV10": {"supercell_vectors_Å": [[-8.829, 0.0, 8.829], [0.0, 8.829, 8.829], [-8.829, 8.829, 0.0]], "the_16_nearest_atoms_from_the_guest_by_charge_Å": {"-1": [["P", 1.45, -1.4, -1.46], ["P", -1.46, -1.4, 1.45], ["P", 1.42, 1.49, 1.41], ["P", -1.42, 1.48, -1.42], ["In", 2.93, -2.87, -0.04], ["In", -0.04, -2.87, 2.93], ["In", 0.03, -2.87, -2.94], ["In", -2.94, -2.87, 0.02], ["In", 2.91, 0.09, 2.91], ["In", -2.92, 0.09, -2.92], ["In", -2.94, 0.03, 2.92], ["In", 2.93, 0.03, -2.94], ["In", 0.02, 2.97, 2.91], ["In", -0.03, 2.97, -2.91], ["In", 2.91, 2.97, 0.02], ["In", -2.92, 2.97, -0.03]]}}}, "notes": {"on all the methods": ["Charges from +1 to −1 were calculated, in a supercell of 54 atoms whose images lie 12.5 Å apart. There, at one mean-value k-point, away from Γ, VASP relaxed 14 defect structures with PBEsol, and then, with r²SCAN+rVV10, the best at each charge that the defect held. A relaxation stops, often at its first step in the second functional, once it is predicted to gain under 4 meV more in the first or 8 meV in the second (16 after its first step), and that gain is counted. One that runs out of steps may have up to 50 meV left. The size correction (after Kumagai and Oba) uses a static permittivity of 12.5. Of the structures in PBEsol, 4 began from random distortions, at a charge of −1. Where PBEsol left other forms near the best there, the lowest few were relaxed in r²SCAN+rVV10 too. That stage found no clearly lower state that is counted.", "Only the nearest neighbours are listed, so longer bonds may be left out.", "Every value leaves out spin–orbit coupling, which in r²SCAN+rVV10 narrows the host's gap by 0.03 eV (3%).", "The host was relaxed with its symmetry kept. On a coarser k-mesh that both codes took, VASP's gap with the supercell's PAW files differs from our DFT code's in HSE06 by −0.004 eV (−0.2%), and in DD-RSH-CAM by −0.016 eV (−1.1%).", "DD-RSH-CAM's share of exact exchange comes from the electronic permittivity in r²SCAN, and wasn't made self-consistent. Fitted to the screening in the random-phase approximation on r²SCAN's bands, its inverse range is 1.20 Å⁻¹.", "The search can still miss a lower structure. In 91 settled defects of a random sample, twelve further random starting structures at each charge that they held lowered the least energy at some Fermi level by over 0.1 eV in 11, in r²SCAN's first supercell. The median of those falls was 0.4 eV (17% of the gap), and the largest 1.9 eV. Counting unstable charges too, 27 of 424 states fell by over 0.1 eV. This record's values include no such further random structures.", "To scale any error here, 0.1 eV is 7.1% of this crystal's gap in HSE06. The tests and other runs of ours that the methods' notes cite mostly used earlier builds of the programs."], "on r²SCAN+rVV10": ["Aligned by the mean electrostatic potential, HSE06's valence-band top lies 0.24 eV below r²SCAN+rVV10's, and its conduction-band bottom 0.12 eV above r²SCAN+rVV10's, whose gap is 1.06 eV with the supercell's settings. Unless it is said below, a deep level stays put while those edges move, so its depth changes by that edge's shift.", "With r²SCAN+rVV10, VASP also relaxed the states that are stable or nearly so in a larger supercell, of 128 atoms whose images lie 16.6 Å apart, and corrected them likewise. That changed their energies by 0.00 eV at −1. In that cell they and the perfect crystal were last relaxed with four k-points in place of one, which by itself changed their energies by up to 0.01 eV. The results include those changes, while the structures are the first cell's. Any other charge takes the change of the nearest one that was repeated. Counting from the valence-band top, the first cell alone gave (0/−1) shallow, about 0.045 eV from the valence-band top by a hydrogen-like model.", "The level (0/−1) is shallow: no deeper state of its hole was found by a search that began in PBEsol, and a hydrogen-like model with a calculated band mass of 0.52 free-electron masses binds it by roughly 0.045 eV.", "At a charge of −1, it has 4 P at 2.49 Å, where In had 4 P at 2.55 Å.", "With the Fermi level at the valence-band top, the formation energy is 2.21 eV at a charge of +1. By these runs that charge is never stable, and in a larger cell the defect may not keep it.", "With the Fermi level less than 0.17 eV below the conduction-band bottom its energy is below zero, so it would form until it had pushed the Fermi level back.", "The chemical potentials rest on energies at 0 K in r²SCAN+rVV10, by our DFT code, of the elements, the host and any competing phases, each relaxed within its symmetry and searched for lower magnetic states in small cells. Those phases were picked from lists of known and predicted crystals by earlier calculations and learned potentials' estimates, so one may have been missed. Unmeasured cells that seem to be only the host with a little of the guest weren't counted."], "on HSE06": ["Our DFT code then relaxed the perfect cell and three of the defect's structures in HSE06, on the same lattice but without dispersion forces. The perfect cell's atoms hardly moved. The valence-band top is the perfect cell's highest level, moved by HSE06's step from its k-point to the true top, and the gap of 1.4 eV is HSE06's by our DFT code.", "At each structure's end our DFT code searched for a lower electronic state, with the net spin free. The atoms were held in that search, so it can miss a state that is lower only once they have moved. For the states that count it found none more than 0.03 eV lower.", "With r²SCAN+rVV10, VASP also relaxed the states that are stable or nearly so in a larger supercell, of 128 atoms whose images lie 16.6 Å apart, and corrected them likewise. That changed their energies by 0.00 eV at −1. In that cell they and the perfect crystal were last relaxed with four k-points in place of one, which by itself changed their energies by up to 0.01 eV. HSE06 wasn't run in that cell, and its energies at those charges are given the same changes. Any other charge takes the change of the nearest one that was repeated.", "As the Fermi level rises through the gap, the defect's charge goes from 0 to −1. (0/−1) is shallow: no deeper state of its hole was found, and a hydrogen-like model with a calculated band mass of 0.52 free-electron masses binds it by roughly 0.045 eV. No positive state was found to be stable in the gap (though the crossing (+1/−1) lies only 0.45 eV inside the valence band).", "Counting from the valence-band top, the study from r²SCAN+rVV10's energies, in the same gap, has (0/−1) shallow, about 0.045 eV from the valence-band top by a hydrogen-like model.", "At a charge of −1, it has 4 P at 2.51 Å, where In had 4 P at 2.55 Å.", "In HSE06 some of the charge is in a band at a charge of 0, so that state is left out.", "The defect's own relaxation in HSE06 gained 0.03 eV at +1 and 0.01 eV at −1.", "These further numbers aren't settled. A state at a charge of 0 isn't counted, since some of the charge is in a band. If it is counted, then by HSE06's own states, at +1, 0 and −1, (0/−1) lies 0.12 eV above the valence-band top. The energy of so spread a hole depends on the cell. At its one k-point, the perfect crystal's highest filled level lies 0.14 eV below the valence-band top, and the hole gains up to 0.10 eV by exchange with itself.", "A shallow level's depth isn't the hybrid's own, since the model takes the mass and permittivity that the study in r²SCAN used."], "on DD-RSH-CAM": ["Our DFT code then relaxed the perfect cell and three of the defect's structures in DD-RSH-CAM, on the same lattice but without dispersion forces. The perfect cell's atoms hardly moved. The valence-band top is the perfect cell's highest level, moved by DD-RSH-CAM's step from its k-point to the true top, and the gap of 1.5 eV is DD-RSH-CAM's by our DFT code. DD-RSH-CAM's share of exact exchange falls from 100% at short range to 10% at long range, which is the inverse of the crystal's electronic permittivity, and is half way between at 0.4 Å.", "At each structure's end our DFT code searched for a lower electronic state, with the net spin free. The atoms were held in that search, so it can miss a state that is lower only once they have moved. For the states that count it found none more than 0.03 eV lower.", "With r²SCAN+rVV10, VASP also relaxed the states that are stable or nearly so in a larger supercell, of 128 atoms whose images lie 16.6 Å apart, and corrected them likewise. That changed their energies by 0.00 eV at −1. In that cell they and the perfect crystal were last relaxed with four k-points in place of one, which by itself changed their energies by up to 0.01 eV. DD-RSH-CAM wasn't run in that cell, and its energies at those charges are given the same changes. Any other charge takes the change of the nearest one that was repeated.", "As the Fermi level rises through the gap, the defect's charge goes from 0 to −1. (0/−1) is shallow: no deeper state of its hole was found, and a hydrogen-like model with a calculated band mass of 0.52 free-electron masses binds it by roughly 0.045 eV. No positive state was found to be stable in the gap (though the crossing (+1/−1) lies only 0.40 eV inside the valence band).", "Counting from the valence-band top, the study from r²SCAN+rVV10's energies, in HSE06's gap of 1.4 eV, has (0/−1) shallow, about 0.045 eV from the valence-band top by a hydrogen-like model.", "At a charge of −1, it has 4 P at 2.50 Å, where In had 4 P at 2.55 Å.", "In DD-RSH-CAM some of the charge is in a band at a charge of 0, so that state is left out.", "The defect's own relaxation in DD-RSH-CAM gained 0.02 eV at +1 and 0.00 eV at −1.", "These further numbers aren't settled. A state at a charge of 0 isn't counted, since some of the charge is in a band. If it is counted, then by DD-RSH-CAM's own states, at +1, 0 and −1, (0/−1) lies 0.20 eV above the valence-band top. The energy of so spread a hole depends on the cell. At its one k-point, the perfect crystal's highest filled level lies 0.14 eV below the valence-band top, and the hole gains up to 0.17 eV by exchange with itself.", "A shallow level's depth isn't the hybrid's own, since the model takes the mass and permittivity that the study in r²SCAN used."]}, "run_times": ["HSE06 single point, with a search for lower states, in our DFT code (54 atoms): 12 s on one H200.", "HSE06 relaxation, with a search for lower states, in our DFT code, 4 runs (54 atoms): 12 to 18 s each on one H200.", "HSE06 band edges of the host in our DFT code (2 atoms): 5 s on 16 vCPUs (AMD EPYC).", "DD-RSH-CAM single point, with a search for lower states, in our DFT code (54 atoms): 19 s on one H200.", "DD-RSH-CAM relaxation, with a search for lower states, in our DFT code, 4 runs (54 atoms): 14 to 23 s each on one H200.", "DD-RSH-CAM band edges of the host in our DFT code (2 atoms): 6 s on 16 vCPUs (AMD EPYC).", "HSE06 single point of a reference in our DFT code, 2 runs (1 to 2 atoms): 15 to 17 s each on 8 vCPUs (AMD EPYC).", "r²SCAN+rVV10 single point, with a search for lower states, in our DFT code, 2 runs (54 atoms): 41 to 47 s each on 8 vCPUs (AMD EPYC, Intel Xeon).", "r²SCAN+rVV10 single point of a reference in our DFT code, 2 runs (1 to 2 atoms): 3 to 5 s each on 8 vCPUs (AMD EPYC, Intel Xeon)."]}